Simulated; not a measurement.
{"property": "the formation energy and dipole of a step, from a vicinal face", "crystal": "hcp Ru", "terrace": "(10-10)", "step": "the step along [-12-10]", "vicinal_face": "(40-41)", "PBEsol_sizes_ang": {"terraces' width": 16.94, "step's period": 2.69, "step's height": 2.33}, "series": ["The step along [-12-10] on Ru(10-10), by the terraces' width", "The step along [-12-10] between (10-10) terraces, on the (40-41) faces of hcp crystals, by the crystal"], "method": "Plane-wave PAW DFT in VASP 6.6.1, in r²SCAN+rVV10, PBEsol, RPBE and LDA, with the dataset Ru (made for PBE), a cutoff of 400 eV and 0.3 eV of first-order Methfessel–Paxton smearing, from which the energies are extrapolated to none. In rVV10, b is 11.95. PBEsol relaxed the atoms, keeping their symmetry, until no force passed 0.010 eV/Å, with rough real-space projectors and 17 k-points in the whole zone. Each method's energy is a single point on that structure, stretched to the method's own bulk lattice, on 84 k-points in PBEsol and as dense a mesh in the others. Each slab's energy includes a small correction for the truncation of its Ewald sum. The runs have no spin. There is no spin–orbit, zero-point or thermal term. No reconstruction was tried, though some real faces and edges have one.", "definitions": "A vicinal face is a regular staircase of terraces and steps, each one layer high. The step's energy is the face's energy less that of its terraces, for each period or length of step, so it includes the steps' interaction at this spacing. The terraces' part is read from a straight line through the energies of relaxed flat slabs of 3 to 11 layers, whose single points have 936 k-points, at as many Ru atoms for the area projected on the terrace. That fit, and the mean that gives the terrace's work function, weight the thicker slabs more. A layer is a close pair of atomic planes, and the terrace ends in a whole pair. The edge can end at different rows of atoms, and 2 such endings are given, from the lowest in PBEsol up. The dipole is the fall in the work function from the flat terrace's, times the face's area for each period of step and the vacuum's permittivity, and is positive with its positive end outward. Each slab was cut from the bulk crystal with a centre of inversion, so that its two faces are alike, and no atom is held. Lengths are in Å, and atoms are listed from the outermost in. Neighbours are those within 3.15 Å as cut. An atom's move and the mean change in its distances to them are from the slab as cut. Its d centre is the mean energy of its filled d states, relative to the Fermi level.", "known_errors": "This method missed our check against 13 measured step energies, some of which are free energies at high temperature. r²SCAN+rVV10's median error was 17% (PBEsol 11%, LDA 14%, RPBE 41%), within our mark of 20%, but only 61% of clearly different pairs came in the right order, where we asked for 80%. Its eight values on Cu, Ag, Pt and Pb were all within 20%, and two on TiN(100) within 31%. On Nb(110) it was five times the measured value, whose surface probably held oxygen. Its dipoles were 28% under the measured one on Cu(111), and 76% under on Pt(111). In PBEsol tests, steps' energies on Cu(111), Cu(100), Ru(0001), Mo(110) and Ir(111) stayed within ±1.5% in slabs 16 to 24 Å thick. Al's were up to 17% higher at 18 Å than at 24 Å with a denser k-mesh and wider smearing, and their dipoles were up to 3.5 times as large, or of the other sign. From 24 to 36 Å, four of Al's then stayed within ±3%, though their dipoles still moved by 10 to 28%. One on Ir(110) varied by ±9% from 18 to 30 Å, one on Pb(100) by ±10% from 18 to 24 Å, and one on Pb(111) by ±13% from 18 to 36 Å. On wide terraces of Cu and Ag, a k-mesh 1.7 times as dense each way moved them by 1 to 3%. Relaxing in each method moved those on Cu, Ru, Mo and TiN(100) by at most 0.5%. None of 13 steps found a lower structure when shaken in a cell twice as long.", "endings": [{"ending": "the first, in which the atom with fewest neighbours is Ru, with 8", "step_energy_meV_per_period": {"r²SCAN+rVV10": 288, "PBEsol": 263, "RPBE": 212, "LDA": 275}, "step_energy_meV_per_ang": {"r²SCAN+rVV10": 106.6, "PBEsol": 97.9, "RPBE": 77.9, "LDA": 102.9}, "agreement": "The methods agree on its sign, and their range is 29% of their mean.", "changes_in_PBEsol's_energy_per_period_in_numerical_checks": {"a slab about 13 Å thick in place of 18": "+18 meV (7%)", "a k-mesh about 1.25 times as coarse each way": "+6 meV (2%)", "the two flat slabs of the nearest thicknesses in place of the line through all": "+14 meV (5%)"}, "trial_with_spin": "In r²SCAN+rVV10, on the relaxation's k-mesh and begun with 1 μB on each transition-metal atom, the thinner slab kept up to 0.51 μB on an atom, and changed in energy by -19 meV for each period of step, with its terrace and all that lies beneath.", "vicinal_face's_surface_energy_J_per_m2": {"r²SCAN+rVV10": 3.614, "PBEsol": 3.461, "RPBE": 2.76, "LDA": 3.634}, "vicinal_face's_work_function_eV": {"r²SCAN+rVV10": 4.88, "PBEsol": 4.92, "RPBE": 4.62, "LDA": 5.16}, "step_dipole_debye_per_period": {"r²SCAN+rVV10": -0.031, "PBEsol": -0.028, "RPBE": -0.026, "LDA": -0.026}, "change_in_PBEsol's_dipole_on_the_thinner_slab": "+0.000 debye (1%)", "in_PBEsol": {"missing_neighbours_per_period_beyond_the_terraces'": 1.0, "estimate_from_the_terrace's_energy_and_square_roots_of_neighbour_counts_meV_per_period": 418, "fall_in_the_step's_energy_by_relaxation_meV_per_period": 30, "slab": {"face": "(40-41)", "atoms": {"Ru": 62}, "thickness_in_the_terrace's_layers": 7.8, "cell_ang": [[2.687, 0.0, 0.0], [1.343, 17.1, 0.0], [0.0, 0.0, 29.8]], "upper_face's_atoms_that_lack_neighbours": ["Ru at 1.34 1.99 23.67; 8 neighbours; moved by +0.00 +0.01 -0.11; bonds -1.5%; d centre -2.63 eV", "Ru at 2.69 4.15 23.19; 8 neighbours; moved by +0.00 -0.04 -0.12; bonds -1.7%; d centre -2.68 eV", "Ru at 2.69 14.90 23.10; 8 neighbours; moved by +0.00 +0.01 -0.11; bonds -1.4%; d centre -2.67 eV", "Ru at 1.34 17.10 22.70; 10 neighbours; moved by +0.00 +0.01 -0.03; bonds -0.7%; d centre -3.03 eV", "Ru at 2.69 10.72 22.52; 8 neighbours; moved by +0.00 +0.03 -0.11; bonds -1.5%; d centre -2.67 eV", "Ru at 1.34 12.90 22.14; 10 neighbours; moved by +0.00 +0.01 -0.01; bonds -0.8%; d centre -3.05 eV", "Ru at 2.69 6.51 22.01; 9 neighbours; moved by +0.00 +0.01 -0.05; bonds -0.8%; d centre -2.75 eV", "Ru at 1.34 8.68 21.57; 10 neighbours; moved by +0.00 -0.02 +0.00; bonds -0.5%; d centre -2.98 eV"]}}}, {"ending": "the second, in which the atom with fewest neighbours is Ru, with 6", "step_energy_meV_per_period": {"r²SCAN+rVV10": 740, "PBEsol": 762, "RPBE": 591, "LDA": 808}, "step_energy_meV_per_ang": {"r²SCAN+rVV10": 274.1, "PBEsol": 283.7, "RPBE": 216.6, "LDA": 302.1}, "agreement": "The methods agree on its sign, and their range is 30% of their mean.", "changes_in_PBEsol's_energy_per_period_in_numerical_checks": {"a slab about 13 Å thick in place of 18": "+18 meV (2%)", "a k-mesh about 1.25 times as coarse each way": "+6 meV (1%)", "the two flat slabs of the nearest thicknesses in place of the line through all": "+14 meV (2%)"}, "trial_with_spin": "In r²SCAN+rVV10, on the relaxation's k-mesh and begun with 1 μB on each transition-metal atom, the thinner slab kept up to 0.47 μB on an atom, and changed in energy by -39 meV for each period of step, with its terrace and all that lies beneath.", "vicinal_face's_surface_energy_J_per_m2": {"r²SCAN+rVV10": 3.77, "PBEsol": 3.635, "RPBE": 2.888, "LDA": 3.821}, "vicinal_face's_work_function_eV": {"r²SCAN+rVV10": 4.6, "PBEsol": 4.65, "RPBE": 4.37, "LDA": 4.9}, "step_dipole_debye_per_period": {"r²SCAN+rVV10": 0.313, "PBEsol": 0.298, "RPBE": 0.29, "LDA": 0.284}, "change_in_PBEsol's_dipole_on_the_thinner_slab": "-0.011 debye (4%)", "in_PBEsol": {"missing_neighbours_per_period_beyond_the_terraces'": 3.0, "estimate_from_the_terrace's_energy_and_square_roots_of_neighbour_counts_meV_per_period": 1356, "fall_in_the_step's_energy_by_relaxation_meV_per_period": 296, "slab": {"face": "(40-41)", "atoms": {"Ru": 62}, "thickness_in_the_terrace's_layers": 7.8, "cell_ang": [[2.687, 0.0, 0.0], [1.343, 17.1, 0.0], [0.0, 0.0, 30.3]], "upper_face's_atoms_that_lack_neighbours": ["Ru at 1.34 4.07 24.08; 6 neighbours; moved by +0.00 -0.01 -0.24; bonds -4.0%; d centre -2.46 eV", "Ru at 2.69 17.01 23.62; 8 neighbours; moved by +0.00 +0.02 -0.13; bonds -1.4%; d centre -2.65 eV", "Ru at 2.69 2.14 23.25; 10 neighbours; moved by +0.00 +0.05 -0.02; bonds -1.1%; d centre -3.14 eV", "Ru at 2.69 12.82 23.06; 8 neighbours; moved by +0.00 +0.02 -0.11; bonds -1.4%; d centre -2.67 eV", "Ru at 1.34 15.01 22.67; 10 neighbours; moved by +0.00 +0.02 -0.02; bonds -0.7%; d centre -3.03 eV", "Ru at 2.69 8.62 22.48; 8 neighbours; moved by +0.00 +0.02 -0.12; bonds -1.5%; d centre -2.66 eV", "Ru at 1.34 10.81 22.10; 10 neighbours; moved by +0.00 +0.01 -0.01; bonds -0.7%; d centre -3.03 eV", "Ru at 2.69 4.43 22.01; 11 neighbours; moved by +0.00 +0.02 -0.01; bonds -1.4%; d centre -3.40 eV", "Ru at 1.34 6.58 21.54; 10 neighbours; moved by +0.00 -0.02 +0.00; bonds -0.4%; d centre -3.01 eV"]}}}], "terrace's_surface_energy_J_per_m2": {"r²SCAN+rVV10": 3.547, "PBEsol": 3.401, "RPBE": 2.714, "LDA": 3.57}, "terrace's_work_function_eV": {"r²SCAN+rVV10": 4.86, "PBEsol": 4.89, "RPBE": 4.6, "LDA": 5.14}, "bulk_lattices_ang": {"r²SCAN+rVV10": {"a": 2.701, "c": 4.253}, "PBEsol": {"a": 2.687, "c": 4.235}, "RPBE": {"a": 2.728, "c": 4.299}, "LDA": {"a": 2.675, "c": 4.219}}, "doubts": ["Some of these results are doubtful; see the notes after them."], "notes_on_the_results": {"doubts": ["Of the first ending: In r²SCAN+rVV10, spin lowers the thinner slab by 19 meV for each period of step, so that method's values, which are without spin, aren't of its lowest state. The other methods weren't tried with spin.", "Of the second ending: In r²SCAN+rVV10, spin lowers the thinner slab by 39 meV for each period of step, so that method's values, which are without spin, aren't of its lowest state. The other methods weren't tried with spin."]}, "run_times": ["r²SCAN+rVV10 fit of a bulk lattice, in VASP (2 atoms): 517 s on 16 vCPUs (AMD EPYC).", "PBEsol fit of a bulk lattice, in VASP (2 atoms): 189 s on 16 vCPUs (AMD EPYC).", "RPBE fit of a bulk lattice, in VASP (2 atoms): 158 s on 16 vCPUs (AMD EPYC).", "LDA fit of a bulk lattice, in VASP (2 atoms): 156 s on 16 vCPUs (AMD EPYC).", "PBEsol relaxation of a slab, in VASP, 4 runs (44 to 62 atoms): 699 to 2,288 s each on 32 vCPUs (AMD EPYC).", "r²SCAN+rVV10 single point of a slab, in VASP, 6 runs (44 to 62 atoms): 378 to 7,820 s each on 32 vCPUs (AMD EPYC).", "PBEsol relaxation of a slab, in VASP, 9 runs (6 to 22 atoms): 118 to 2,044 s each on 16 vCPUs (AMD EPYC).", "r²SCAN+rVV10 single point of a slab, in VASP, 10 runs (6 to 22 atoms): 317 to 4,552 s each on 16 vCPUs (AMD EPYC, Intel Xeon).", "PBEsol single point of a slab, in VASP, 6 runs (44 to 62 atoms): 1,183 to 2,463 s each on 32 vCPUs (AMD EPYC, Intel Xeon).", "PBEsol single point of a slab, in VASP, 9 runs (6 to 22 atoms): 111 to 2,031 s each on 16 vCPUs (AMD EPYC, Intel Xeon).", "RPBE single point of a slab, in VASP, 2 runs (62 atoms): 2,309 to 2,871 s each on 32 vCPUs (AMD EPYC).", "RPBE single point of a slab, in VASP, 9 runs (6 to 22 atoms): 86 to 2,739 s each on 16 vCPUs (AMD EPYC).", "LDA single point of a slab, in VASP, 2 runs (62 atoms): 2,344 to 2,951 s each on 32 vCPUs (AMD EPYC, Intel Xeon).", "LDA single point of a slab, in VASP, 9 runs (6 to 22 atoms): 124 to 2,633 s each on 16 vCPUs (AMD EPYC, Intel Xeon)."]}